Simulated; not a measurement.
{"formula": "MgSe", "space_group": "P6_3mc", "property": "point defect", "of": {"defect": "V on Mg's site"}, "method": {"name": "HSE06 supercell at one k-point, with the atoms held where r²SCAN+rVV10 left them after a search in PBEsol, and corrected for its size", "program": "VASP 6.6.1, with our DFT code for the band gap and the permittivities, and pydefect 0.10.1 for the correction", "known_error": "Twelve levels of V to Ni in five semiconductors, none an oxide or halide, lay 0.2 eV too near the valence band on average and up to 0.75."}, "notes": ["Charges from +3 to −3 were calculated, in a supercell of 48 atoms whose images lie 10.8 Å apart. There, at one mean-value k-point, away from Γ, VASP relaxed 34 defect structures with PBEsol, and then, with r²SCAN+rVV10, the best at each charge that the defect held. A relaxation stops, often at its first step in the second functional, once it is predicted to gain under 4 meV more in the first or 8 meV in the second, and that gain is counted. One that runs out of steps may have up to 50 meV left. The size correction (after Kumagai and Oba) uses a static permittivity of 6.5 to 7.0 by axis.", "Where V has a partly filled d or f shell, its levels are less sure, since its structures and spins are r²SCAN's, and a hybrid too can misplace such a shell.", "Only the nearest neighbours are listed, so longer bonds may be left out.", "The remaining notes are on the crystal's structure and ground state.", "A real form can lie above another if it is made at high pressure or temperature. DFT can also misrank two forms, as r²SCAN puts rutile above anatase, and hcp Co above bcc.", "The gap in r²SCAN+rVV10 is typically 20 to 30% too narrow, by our tests."], "caution": "Some of these results are doubtful; see the notes after them.", "structure": {"cell": {"a": 4.208, "c": 6.791}, "sites": [["Mg", "2b", "1/3", "2/3", 0], ["Se", "2b", "1/3", "2/3", 0.3787]], "relaxed_in": "r²SCAN+rVV10", "starting_structure": "a calculated one from the Materials Project"}, "values": {"host_band_gap_eV": 3.69, "stable_charges": [1, 0], "transition_levels": [{"charges": "+1/0", "above_valence_band_eV": 1.76, "below_conduction_band_eV": 1.92}]}, "ground_state": {"method": "r²SCAN+rVV10", "program": "our DFT code", "energy_above_hull_meV_per_atom": 19, "magnetic_order": "none"}, "notes_on_the_results": {"notes": ["VASP then ran HSE06 on five of the defect's structures and on the perfect cell, with the atoms held. Those are the states that were stable in r²SCAN or might become so, and the hybrid hasn't tested any other charge. The valence-band top is the perfect cell's highest level, moved by r²SCAN's step from its k-point to the true top, and the gap of 3.7 eV is HSE06's by our DFT code.", "As the Fermi level rises through the gap, the defect's charge goes from +1 to 0. (+1/0) lies 1.76 eV above the valence-band top and 1.92 eV below the conduction-band bottom. No negative state was found to be stable in the gap (though the crossing (0/−1) lies only 0.29 eV inside the conduction band).", "Counting from the valence-band top, the study from r²SCAN+rVV10's energies, in the same gap, has (+2/+1) at 0.05 eV; (+1/0) at 1.98 eV.", "At a charge of +1, with two unpaired electrons and 93% of the atoms' spin on one V, it has 4 Se at 2.47 Å, where Mg had 4 Se at 2.57 Å. At a charge of 0, with three unpaired electrons and 97% of the atoms' spin on one V, it has 4 Se at 2.58 Å, where Mg had 4 Se at 2.57 Å.", "HSE06 often makes so wide a gap too narrow, by a few tenths of an eV or, in the widest, by over 2 eV, so levels may lie further from one edge or both than is given, and one just inside the true gap may be missed.", "The remaining notes are on the crystal's structure and ground state.", "The crystal lies 19 meV per atom above another structure of this formula, a measured one (COD 9008673) in space group Fm-3m."]}, "run_times": {"this_property": ["Our DFT code, r²SCAN single point, 2 runs (4 atoms): 3 s (144 k-points) and 4 s (486 k-points) on 4 vCPUs (AMD EPYC).", "Our DFT code, r²SCAN single point with band energies, 3 runs (4 atoms): from 2 s (144 k-points, bands at 3 k-points) to 5 s (144 k-points, bands at 64 k-points) on 4 vCPUs (AMD EPYC), summing to 10 s.", "Our DFT code, HSE06 single point with band energies (4 atoms, 75 k-points, bands at 1 k-point): 11 s on 16 vCPUs (Intel Xeon).", "Our DFT code, r²SCAN DFPT Γ-point phonons, permittivity and Born charges with their ground state (4 atoms, 144 k-points, 144-point k-mesh for the field's response in a reduced basis): 48 s on 4 vCPUs (AMD EPYC).", "pydefect, finite-size charge corrections, 39 runs: 1 to 3 s each on 4 vCPUs, summing to 82 s.", "Its runs, timed or not, include those on the perfect crystal, and the semilocal search for the defect's structures."]}}